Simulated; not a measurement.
{"formula": "KIrO3", "space_group": "Pn-3", "property": "Bader charges", "method": {"name": "r²SCAN, with Bader's analysis of the density", "program": "our DFT code", "known_error": "In our tests on over 100 crystals, our DFT code's and VASP's mean charges of an element differed by 0.01 e in the median, and by about 0.3 e at most, in perchlorates, where our DFT code's match a calculation with all the electrons."}, "notes": ["A Bader charge is not an oxidation state: in a salt it's usually smaller, and in an alloy it also counts how the atoms share the space.", "Our own script averages the atoms' charges, and gives any maximum of the density on a bond between two like atoms of a non-metal or metalloid to those atoms.", "Electrons between the atoms, as in an electride, count as an atom's unless the density has a maximum there.", "The values leave out spin–orbit coupling.", "The remaining notes are on the crystal's structure and ground state.", "Without a U, r²SCAN can turn an insulating oxide or halide with moments into a metal.", "The magnetic orders were compared without spin–orbit coupling, which is strong on Ir, and can change which is lowest.", "r²SCAN can give a metal moments that are too large, or that the real one lacks, and can choose the wrong order."], "caution": "The crystal's structure or ground state is in some doubt; see the notes after the results.", "structure": {"origin_choice": 2, "cell": {"a": 9.457}, "sites": [["K", "4b", 0, 0, 0], ["K", "8e", 0.4043, 0.4043, 0.4043], ["Ir", "12g", 0.0917, 0.75, 0.25], ["O", "12f", 0.6121, 0.25, 0.25], ["O", "24h", 0.0461, 0.0972, 0.7464]], "relaxed_in": "r²SCAN", "starting_structure": "a calculated one from the Materials Project"}, "values": {"mean_charges_e": {"K": 0.87, "Ir": 2.05, "O": -0.97}, "mean_basin_volumes_Å3": {"K": 19.0, "Ir": 11.2, "O": 12.8}}, "ground_state": {"method": "r²SCAN", "program": "our DFT code", "energy_above_hull_meV_per_atom": 0, "magnetic_order": "antiferromagnetic"}, "notes_on_the_results": {"notes": ["The basins leave out 3% of the cell, where the density is under 0.001 electrons per bohr³.", "The remaining notes are on the crystal's structure and ground state.", "An estimate puts this formula's other structure higher. It rests on a stored DFT result in our DFT code's r²SCAN.", "Spin–orbit coupling takes the ground state's density of states at the Fermi level from 0.29 to 0.42 per eV per atom.", "By the formula's charges, its Ir has four 5d electrons, and in an octahedron spin–orbit coupling usually leaves such an ion with no moment (J = 0). So the real crystal may well have no moments on Ir, and no order of them. In our tests K₂OsBr₆ and Ba₂YIrO₆ kept their moments even with the coupling, though both are really non-magnetic (Warzanowski et al., doi:10.1103/PhysRevB.108.125120, 2023; and Hammerath et al., arXiv:1707.06027, 2017).", "Spin–orbit coupling takes the ground state's largest spin moment from 0.45 to 0.30 μB."]}, "run_times": {"this_property": ["Our DFT code, r²SCAN single point with Bader charges (120 atoms, 54 k-points, spin-polarised): 12 min on 32 vCPUs (Intel Xeon)."]}}